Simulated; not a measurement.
{"formula": "RhInGe", "space_group": "P-62m", "property": "relaxed structure and formation energy", "method": {"name": "r²SCAN", "program": "dft", "known_error": "On alloys and other crystals with few anions or none in our tests, it missed measured formation enthalpies by 0.05 eV per atom and volumes by 1.5% on average. Its competing phases and elements may have used any of our builds. Put on one zero, their energies agreed within 0.13 meV per atom in nine of ten, but about one magnetic run in fifty ended in another state."}, "notes": ["A learned potential took the relaxation's first steps, and DFT finished it. No distortion of lower symmetry was looked for, except any that an order of spins or orbitals brings, so the crystal may be unstable against one.", "The hull is built from a list of measured and predicted phases of these elements, in the same method. Most of those were relaxed by a learned potential and then loosely by DFT, which in a few left the potential's cell as it was.", "In our tests the cohesive energies of 22 transition metals missed by 0.4 eV per atom on average, and a compound carries its elements' errors in proportion.", "The states at the Fermi level are averaged over about 0.1 eV.", "A label such as Rh1 counts that element's sites, in the structure's order.", "The formation energy is relative to fcc Rh, tetragonal In and diamond Ge.", "Our list of phases has no other structure of this formula, so none was compared."], "values": {"formation_energy_eV_per_atom": -0.305, "energy_above_hull_meV_per_atom": 129, "cohesive_energy_eV_per_atom": 4.21, "band_gap_eV": 0.0, "states_at_fermi_level_per_eV_per_atom": 0.39, "unenhanced_sommerfeld_coefficient_mJ_per_K2_per_mol_of_atoms": 0.92, "density_g_per_cm3": 9.32, "volume_Å3_per_atom": 17.25, "magnetic_order": "none", "dimensions_of_bonding": 3, "is_polar": false, "nearest_neighbours_Å": {"Rh–Ge": 2.59, "Rh–In": 2.75}, "neighbours": {"Rh1": "6 Ge at 2.59 Å and 3 In at 2.75 Å", "Rh2": "3 Ge at 2.62 Å and 6 In at 2.83 Å", "In": "5 Rh (1 at 2.75 and 4 at 2.83 Å) and 6 Ge (2 at 3.02 and 4 at 3.04 Å)", "Ge": "4 Rh (2 at 2.59 and 2 at 2.62 Å) and 6 In (2 at 3.02 and 4 at 3.04 Å)"}, "shortest_distances_of_other_pairs_Å": {"Ge–Ge": 3.18, "Rh–Rh": 3.66, "In–In": 3.66}, "lowest_mixture_of_other_formulas": [{"formula": "Rh3In3Ge4", "space_group": "Im-3m", "share_of_atoms": 0.556, "formation_energy_eV_per_atom": -0.402, "structure_is_from": "our own calculations"}, {"formula": "RhGe", "space_group": "Pnma", "share_of_atoms": 0.222, "formation_energy_eV_per_atom": -0.558, "structure_is_from": "the Materials Project"}, {"formula": "RhIn3", "space_group": "P4_2/mnm", "share_of_atoms": 0.222, "formation_energy_eV_per_atom": -0.392, "structure_is_from": "the Materials Project"}], "energy_above_that_mixture_meV_per_atom": 129}, "structure": {"cell": {"a": 6.999, "c": 3.659}, "sites": [["Rh", "1a", 0, 0, 0], ["Rh", "2d", "1/3", "2/3", 0.5], ["In", "3f", 0.3934, 0, 0], ["Ge", "3g", 0.7375, 0, 0.5]], "relaxed_in": "r²SCAN", "before_relaxation": {"source": "a calculated one from the Alexandria database", "space_group": "P-62m", "cell": {"a": 7.045, "c": 3.72}, "sites": [["Rh", "1a", 0, 0, 0], ["Rh", "2d", "1/3", "2/3", 0.5], ["In", "3f", 0.3951, 0, 0], ["Ge", "3g", 0.7399, 0, 0.5]]}}, "notes_on_the_results": {"notes": ["No lower state came from starting with parallel or opposed spins."]}, "run_times": {"relaxation_and_ground_state": ["The learned potential PET-MAD, first guess at the structure, which DFT may not use (9 atoms): 12 s on 4 vCPUs (Intel Xeon).", "r²SCAN single point, 9 runs (9 atoms): from 13 s (360 k-points, light settings) to 35 s (686 k-points) on 4 vCPUs (Intel Xeon), summing to 3.3 min.", "r²SCAN single point, 3 runs (18 atoms, spin-polarised, light settings): from 13 s (5×5×5 k-mesh) to 19 s (180 k-points) on 16 vCPUs, summing to 50 s.", "r²SCAN relaxation (9 atoms, 297 k-points, 6 steps): 31 s on 4 vCPUs (Intel Xeon).", "r²SCAN single point with band energies (9 atoms, 396 k-points, bands at 148 k-points): 16 s on 16 vCPUs (Intel Xeon).", "Together these used 34 vCPU-minutes."]}}